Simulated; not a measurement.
{"formula": "TaNb11", "space_group": "Immm", "property": "surface energy and work function", "of": {"face": "(0 1 1)", "terminations": ["Nb, with Nb at 0.56 Å, Nb at 1.14 Å, Nb at 1.73 Å, Nb at 2.27 Å, Nb at 2.83 Å and Ta at 3.41 Å beneath it as cut", "Nb, with Nb at 0.58 Å, Nb at 1.17 Å, Nb at 1.71 Å, Nb at 2.27 Å and Ta at 2.85 Å beneath it as cut"]}, "method": {"name": "r²SCAN on a slab", "program": "dft", "known_error": "In our r²SCAN tests, work functions were 0.2 eV too low on average and up to 0.7 (37 faces of 16 crystals), and five elements' mean surface energies within 21% of measurement; compounds' are untested."}, "notes": ["The surface stress is rough: in our test on one face of a metal, it went from 0.8 to 1.9 N/m with the mesh and the thickness.", "The cut breaks 63.1 Nb–Nb (2.85 to 3.33 Å) bonds per nm², for the two new faces together.", "The slab's two sides differ, so its energy and stress are their means, and any pair of numbers is in the order of the terminations.", "The slab is bare and stoichiometric. A learned potential (PET-OMat) chose its cut and starting positions, from which r²SCAN relaxed it, with its middle held. A reconstruction may have been missed, and no other thickness was tried.", "The values leave out spin–orbit coupling."], "structure": {"cell": {"a": 4.638, "b": 9.409, "c": 9.913}, "sites": [["Ta", "2a", 0, 0, 0], ["Nb", "2d", 0.5, 0, 0.5], ["Nb", "4h", 0, 0.2537, 0.5], ["Nb", "4i", 0, 0, 0.3327], ["Nb", "4j", 0.5, 0, 0.168], ["Nb", "8l", 0, 0.2513, 0.1665]], "relaxed_in": "r²SCAN", "starting_structure": "a guess, made by putting other elements into another crystal's structure, and relaxing or resizing it with learned potentials", "slab": {"atoms": 24, "thickness_A": 13.6, "surface_cell": {"a": 4.64, "b": 7.22, "gamma": 71.3}}}, "values": {"mean_surface_energy_J_per_m2": 2.55, "work_function_eV": [3.77, 3.73], "mean_tensile_surface_stress_averaged_over_directions_N_per_m": 1.7, "outer_atoms_move_out_from_slab_middle_A": [{"Nb": -0.33}, {"Nb": -0.29}]}, "ground_state": {"method": "r²SCAN", "program": "dft", "energy_above_hull_meV_per_atom": 1, "magnetic_order": "none"}, "notes_on_the_results": {"notes": ["Another cut of this face gives 2.54 J/m²."]}, "run_times": {"this_property": ["The learned potential PET-OMat, first guess at the structure, which DFT may not use (12 atoms): 14 s on 4 vCPUs (AMD EPYC).", "The learned potential PET-OMat, screening and relaxations of candidate slabs, 4 runs (at most 112 atoms): from 24 s (1 face) to 3.2 min (14 faces) on 16 vCPUs (AMD EPYC), summing to 5.2 min.", "r²SCAN relaxation in a fixed cell, 4 runs (cell with vacuum): from 35 s (60 atoms, 16 k-points, 5 steps) to 2.4 min (48 atoms, 20 k-points, 7 steps) on 16 vCPUs, summing to 4.5 min.", "r²SCAN single point, 8 runs: from 33 s (36 atoms, 72 k-points, cell with vacuum) to 2.7 min (48 atoms, 48 k-points, cell with vacuum) on 16 vCPUs, summing to 11 min.", "Together these used 5.6 vCPU-hours.", "These runs were for 4 cuts of its faces together."]}}